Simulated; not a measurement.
{"formula": "La2Ir2Ge", "space_group": "C2/c", "property": "electric field gradients and quadrupole couplings", "method": {"name": "r²SCAN", "program": "dft", "known_error": "These runs use's own PAW data, which differ from the ground state's."}, "notes": ["The gradients are for atoms at rest. Vzz is the tensor's principal value of largest size. A coupling is the size of eQVzz/h, for the isotope's tabulated quadrupole moment Q (Stone, IAEA, INDC(NDS)-0833, 2021).", "Spin–orbit coupling is left out, which can move the gradients at and beside Ir. In our tests it moved some heavy elements' by next to nothing, and Bi's in Bi₂Se₃ by over half."], "caution": "Some of these results are doubtful; see the notes after them.", "structure": {"cell": {"a": 9.984, "b": 5.7, "c": 7.985, "beta": 103.58}, "sites": [["La", "8f", 0.1473, 0.1503, 0.1478], ["Ir", "8f", 0.1335, 0.3714, 0.4962], ["Ge", "4e", 0, 0.6335, 0.25]], "relaxed_in": "r²SCAN", "starting_structure": "a calculated one from the Alexandria database"}, "values": {"sites": {"La": {"Vzz_1e21_V_per_m2": -13.9, "asymmetry": 0.95, "isotope": "139La", "quadrupole_coupling_size_MHz": 69.3, "highest_NQR_line_MHz": 13.4}, "Ir": {"Vzz_1e21_V_per_m2": 38.6, "asymmetry": 0.73, "Vzz_axis": "at 89° to its shortest bond (to Ge)", "isotope": "191Ir", "quadrupole_coupling_size_MHz": 762, "highest_NQR_line_MHz": 413}, "Ge": {"Vzz_1e21_V_per_m2": 2.75, "asymmetry": 0.19, "isotope": "73Ge", "quadrupole_coupling_size_MHz": 13.0, "highest_NQR_line_MHz": 2.17}}}, "ground_state": {"method": "r²SCAN", "program": "dft", "energy_above_hull_meV_per_atom": 21, "magnetic_order": "none"}, "notes_on_the_results": {"notes": ["By Löwdin's projections in the DFT code, Ir's d orbitals hold 8.07 electrons, and dxy + dx²−y² − (dxz + dyz)/2 − dz² is −0.17, with z along the axis of Vzz. These counts move charge from anions to cations, so they compare only between sites with like neighbours, and to about 0.03 electron. A positive imbalance makes Vzz more positive, but uneven p orbitals, which aren't counted, often outweigh it.", "The gradient at Ir is less sure than the known error says.", "At La and Ge, a coarser mesh of k-points may change the gradient by up to a quarter, or by 0.04 × 10²¹ V/m² where it is small.", "Where the asymmetry is near 1, Vzz's sign and axis say little."]}, "run_times": {"this_property": ["r²SCAN single point with electric field gradients (10 atoms, 1,920 k-points): 1.8 min on 16 vCPUs (Intel Xeon).", "r²SCAN single point with electric field gradients on a coarser k-mesh as a check (10 atoms, 810 k-points): 2.1 min on 4 vCPUs (Intel Xeon).", "r²SCAN single point (10 atoms, 405 k-points): 20 s on 16 vCPUs (AMD EPYC).", "Together these used 43 vCPU-minutes."]}}